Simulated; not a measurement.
{"formula": "Nb3WRe", "space_group": "Cmcm", "property": "relaxed structure and formation energy", "method": {"name": "r²SCAN", "program": "our DFT code", "known_error": "On alloys and other crystals with few anions or none in our tests, it missed measured formation enthalpies by 0.05 eV per atom and volumes by 1.5% on average. Its competing phases and elements may have used any of our builds. Put on one zero, their energies agreed within 0.13 meV per atom in nine of ten, but about one magnetic run in fifty ended in another state."}, "notes": ["A learned potential took the relaxation's first steps, and DFT finished it. No distortion of lower symmetry was looked for, except any that an order of spins or orbitals brings, so the crystal may be unstable against one.", "The values with spin–orbit coupling rest on a further run, with no atom moved. All the others leave it out. In our tests on six compounds, our DFT code and VASP differed by 0.01 eV per atom on average in the coupling's effect on the formation energy.", "The hull is built from a list of measured and predicted phases of these elements, in the same method. Most of those were relaxed by a learned potential and then loosely by DFT, which in a few left the potential's cell as it was.", "In our tests the cohesive energies of 22 transition metals missed by 0.4 eV per atom on average, and a compound carries its elements' errors in proportion.", "The states at the Fermi level are averaged over about 0.1 eV.", "A label such as Nb1 counts that element's sites, in the structure's order.", "The formation energy is relative to bcc Nb, bcc W and hcp Re.", "Our list of phases has no other structure of this formula, so none was compared."], "structure": {"cell": {"a": 4.552, "b": 16.202, "c": 4.551}, "sites": [["Nb", "4c", 0, 0.0537, 0.25], ["Nb", "4c", 0, 0.2497, 0.25], ["Nb", "4c", 0, 0.446, 0.25], ["W", "4c", 0, 0.8498, 0.25], ["Re", "4c", 0, 0.6504, 0.25]], "relaxed_in": "r²SCAN", "before_relaxation": {"source": "a calculated one from the Alexandria database", "space_group": "Cmcm", "cell": {"a": 4.575, "b": 16.273, "c": 4.569}, "sites": [["Nb", "4c", 0, 0.0535, 0.25], ["Nb", "4c", 0, 0.2497, 0.25], ["Nb", "4c", 0, 0.4463, 0.25], ["W", "4c", 0, 0.8498, 0.25], ["Re", "4c", 0, 0.6503, 0.25]]}}, "values": {"formation_energy_eV_per_atom": -0.194, "energy_above_hull_meV_per_atom": 4, "cohesive_energy_eV_per_atom": 7.16, "band_gap_eV": 0.0, "states_at_fermi_level_per_eV_per_atom": 0.53, "unenhanced_sommerfeld_coefficient_mJ_per_K2_per_mol_of_atoms": 1.24, "density_g_per_cm3": 12.84, "volume_Å3_per_atom": 16.78, "magnetic_order": "none", "formation_energy_with_spin_orbit_eV_per_atom": -0.18, "band_gap_with_spin_orbit_eV": 0.0, "states_at_fermi_level_with_spin_orbit_per_eV_per_atom": 0.54, "dimensions_of_bonding": 3, "is_polar": false, "nearest_neighbours_Å": {"Nb–Re": 2.76, "Nb–W": 2.76}, "neighbours": {"Nb1": "3 W (2 at 2.76 and 1 at 3.30 Å), 2 Re at 2.76 Å and 9 Nb at 2.86 to 3.22 Å", "Nb2": "4 Re at 2.79 Å, 4 W at 2.79 Å and 6 Nb (2 at 3.18 and 4 at 3.22 Å)", "Nb3": "2 W at 2.76 Å, 3 Re (2 at 2.76 and 1 at 3.31 Å) and 9 Nb (4 at 2.87, 1 at 3.18 and 4 at 3.22 Å)", "W": "9 Nb (4 at 2.76, 4 at 2.79 and 1 at 3.30 Å) and 5 Re (4 at 3.22 and 1 at 3.23 Å)", "Re": "9 Nb (4 at 2.76, 4 at 2.79 and 1 at 3.31 Å) and 5 W (4 at 3.22 and 1 at 3.23 Å)"}, "lowest_mixture_of_other_formulas": [{"formula": "Nb2Re", "space_group": "I4/mmm", "share_of_atoms": 0.4, "formation_energy_eV_per_atom": -0.291, "structure_is_from": "our own calculations"}, {"formula": "Nb4Re", "space_group": "R-3m", "share_of_atoms": 0.333, "formation_energy_eV_per_atom": -0.197, "structure_is_from": "Alexandria"}, {"formula": "NbW3", "space_group": "Fm-3m", "share_of_atoms": 0.267, "formation_energy_eV_per_atom": -0.062, "structure_is_by_analogy": true}], "energy_above_that_mixture_meV_per_atom": 4}, "notes_on_the_results": {"notes": ["The relaxed crystal is itself among the listed phases, one from Alexandria.", "No lower state came from starting with parallel or opposed spins."]}, "run_times": {"relaxation_and_ground_state": ["The learned potential PET-MAD, first guess at the structure, which DFT may not use (10 atoms): 9 s on 4 vCPUs (AMD EPYC).", "Our DFT code, r²SCAN single point, 10 runs (10 atoms): from 12 s (75 k-points, spin-polarised) to 33 s (224 k-points, spin-polarised, light settings) on 4 vCPUs (Intel Xeon), summing to 3.1 min.", "Our DFT code, r²SCAN single point, 4 runs (20 atoms, spin-polarised, light settings): from 17 s (112 k-points) to 61 s (144 k-points) on 16 vCPUs (Intel Xeon), summing to 2.1 min.", "Our DFT code, r²SCAN relaxation, 2 runs (10 atoms): 8 s (224 k-points, 6 steps) and 17 s (512 k-points, 5 steps) on 16 vCPUs.", "Our DFT code, r²SCAN single point with band energies (10 atoms, 280 k-points, bands at 238 k-points): 13 s on 16 vCPUs (Intel Xeon).", "Our DFT code, r²SCAN single point with density of states (10 atoms, 189 k-points, 1,512-point k-mesh for the density of states): 14 s on 16 vCPUs (Intel Xeon).", "Our DFT code, r²SCAN+SOC single point with density of states (10 atoms, 189 k-points, 1,512-point k-mesh for the density of states): 48 s on 16 vCPUs (Intel Xeon).", "Together these used 73 vCPU-minutes."]}}